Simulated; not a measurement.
{"formula": "SiOF2", "space_group": "Pnna", "property": "band gap under pressure", "method": {"name": "r²SCAN+rVV10, from cells of slightly less and more volume with the shape and atoms relaxed, at 0 K", "program": "dft", "known_error": "In our tests of r²SCAN on nine mostly stiff crystals without moments, the gap's dE/d ln V was on average 1.0 eV from the measured one and its dE/dP 7 meV per GPa, though a soft crystal's error per GPa can be many times that."}, "notes": ["Its molecules, chains or layers are only weakly bound to one another, so the modulus, and any slope per GPa, is rough.", "The remaining notes are on the crystal's structure and ground state.", "The gap of a halide in r²SCAN+rVV10 is typically 25 to 35% too narrow, by our tests."], "caution": "Some of these results are doubtful; see the notes after them.", "structure": {"cell": {"a": 4.6, "b": 4.613, "c": 12.118}, "sites": [["Si", "4c", 0.25, 0, 0.1745], ["O", "4d", 0.1063, 0.25, 0.25], ["F", "8e", 0.0107, 0.6431, 0.3994]], "relaxed_in": "r²SCAN+rVV10", "starting_structure": "a calculated one from the Alexandria database"}, "values": {"gap_slope_with_pressure_meV_per_GPa": -10.4, "gap_slope_with_log_volume_eV": 0.02, "least_direct_gap_slope_with_log_volume_eV": 0.02, "hydrostatic_bulk_modulus_GPa": 2.0}, "ground_state": {"method": "r²SCAN+rVV10", "program": "dft", "energy_above_hull_meV_per_atom": 63, "band_gap_eV": 7.17, "magnetic_order": "none"}, "notes_on_the_results": {"notes": ["With 2% less and more volume (steps of 0.02 in ln V), and the shape and atoms relaxed, the pressure changes by +0.04 and −0.04 GPa, which is a bulk modulus of 2.0 GPa. Each 1% of volume changes a by 0.49%, b by 0.28% and c by 0.23%.", "The r²SCAN+rVV10 gap changes by 0 meV when squeezed and by +1 meV when stretched, so dE/d ln V is 0.02 eV and dE/dP is −10.4 meV per GPa.", "The gap stays direct, so the least direct gap has nearly the same slope.", "Its elastic constants didn't settle whether the structure is mechanically stable, and these results are for it with its symmetry kept.", "A slope of under 1 eV in the volume is within the method's error, so even its sign is unsure.", "The remaining notes are on the crystal's structure and ground state.", "The crystal lies 63 meV per atom above another structure of this formula, one from our own calculations in space group P2_12_12_1."]}, "run_times": {"this_property": ["r²SCAN+rVV10 relaxation in a fixed cell, 6 runs (16 atoms, 168 k-points): from 7 s (1 step) to 19 s (6 steps) on 16 vCPUs (AMD EPYC), summing to 74 s.", "r²SCAN+rVV10 single point with band energies, 3 runs (16 atoms, bands at 36 k-points): from 6 s to 9 s (both of those: 32 k-points) on 16 vCPUs (AMD EPYC), summing to 24 s.", "Together these used 26 vCPU-minutes."]}}